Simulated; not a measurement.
{"series": "Loss of NH2 from In(NH2)Z2 as a radical, in the gas", "what_changes": "the ligand Z, which stays", "about": "These values are gathered from the members' own records, and the series may have further members that aren't given here. A pair of members is compared in the methods that have both. The methods disagree on it if two put it in opposite orders, each by more than any stated margin, and it's otherwise too close to tell if one is within that margin. Signs are counted likewise. A percentage is null where the mean size is within the margin. Agreement between methods doesn't show that they're right.", "quantities": [{"quantity": "the reaction's enthalpy at 298 K, in kJ/mol", "methods_and_checks": ["Single points, in Gaussian bases, on PBE0-D3(BJ) structures, with shared vibrational and spin–orbit terms. CCSD(T) is in a triple-zeta basis, with MP2's correction to quadruple zeta. A member may never have been made. The check that follows covers only the members that are marked as within it. On 36 measured main-group bond enthalpies (nearly all to H, halogens or alkyls, and none of them to Ga or In), ωB97M-V is off by a mean of 10 kJ/mol (3.1%), and passes the marks that were set beforehand."], "members": [{"member": "InH2(NH2) (Z = H)", "ωB97M-V": 326.9, "PBE0-D3(BJ)": 313.1, "r²SCAN-D4": 305.1, "ωB97M(2)": 331.4, "CCSD(T)": 325.1}, {"member": "InMe2(NH2) (Z = Me)", "ωB97M-V": 324.4, "PBE0-D3(BJ)": 309.0, "r²SCAN-D4": 299.6, "ωB97M(2)": 327.9, "CCSD(T)": 322.1}, {"member": "InCl2(NH2) (Z = Cl)", "ωB97M-V": 291.2, "PBE0-D3(BJ)": 275.8, "r²SCAN-D4": 266.7, "ωB97M(2)": 295.7, "CCSD(T)": 289.5}, {"member": "In(NH2)3 (Z = NH2, amido)", "ωB97M-V": 302.3, "PBE0-D3(BJ)": 285.6, "r²SCAN-D4": 271.4, "ωB97M(2)": 305.3, "CCSD(T)": 300.1}, {"member": "In(NH2)(NMe2)2 (Z = NMe2, dimethylamido)", "note": "The DFT code warned of In(NMe2)2 in CCSD(T) (large singles), so that method's value is less sure.", "ωB97M-V": 298.2, "PBE0-D3(BJ)": 273.3, "r²SCAN-D4": 249.0, "ωB97M(2)": 299.5, "CCSD(T)": 291.4}], "agreement": {"margin": 4.0, "all methods": {"on_each_member's_sign": {"agree": 5, "disagree": 0}, "on_each_pair's_order": {"agree": 8, "disagree": 1, "too_close_to_tell": 1}}, "PBE0-D3(BJ) against ωB97M-V": {"on_each_member's_sign": {"agree": 5, "disagree": 0}, "on_each_pair's_order": {"agree": 8, "disagree": 0, "too_close_to_tell": 2}, "mean_difference": -17.2, "mean_absolute_difference_as_percent_of_the_mean_size": 5.6, "mean_absolute_difference_in_changes_between_members_as_percent_of_their_mean_size": 24.1}, "r²SCAN-D4 against ωB97M-V": {"on_each_member's_sign": {"agree": 5, "disagree": 0}, "on_each_pair's_order": {"agree": 8, "disagree": 1, "too_close_to_tell": 1}, "mean_difference": -30.2, "mean_absolute_difference_as_percent_of_the_mean_size": 9.8, "mean_absolute_difference_in_changes_between_members_as_percent_of_their_mean_size": 62.7}, "ωB97M(2) against ωB97M-V": {"on_each_member's_sign": {"agree": 5, "disagree": 0}, "on_each_pair's_order": {"agree": 8, "disagree": 0, "too_close_to_tell": 2}, "mean_difference": 3.36, "mean_absolute_difference_as_percent_of_the_mean_size": 1.1, "mean_absolute_difference_in_changes_between_members_as_percent_of_their_mean_size": 8.1}, "CCSD(T) against ωB97M-V": {"on_each_member's_sign": {"agree": 5, "disagree": 0}, "on_each_pair's_order": {"agree": 8, "disagree": 0, "too_close_to_tell": 2}, "mean_difference": -2.96, "mean_absolute_difference_as_percent_of_the_mean_size": 1.0, "mean_absolute_difference_in_changes_between_members_as_percent_of_their_mean_size": 11.0}}}, {"quantity": "the length of the bond that breaks, in Å", "methods_and_checks": ["Relaxed in PBE0-D3(BJ), in the DFT code. On 33 measured gas-phase bond lengths, PBE0-D3(BJ) is off by a mean of 0.009 Å (0.5%), and passes the marks that were set beforehand."], "members": [{"member": "InH2(NH2) (Z = H)", "PBE0-D3(BJ)": 2.009}, {"member": "InMe2(NH2) (Z = Me)", "PBE0-D3(BJ)": 2.024}, {"member": "InCl2(NH2) (Z = Cl)", "PBE0-D3(BJ)": 2.002}, {"member": "In(NH2)3 (Z = NH2, amido)", "PBE0-D3(BJ)": 2.026}, {"member": "In(NH2)(NMe2)2 (Z = NMe2, dimethylamido)", "PBE0-D3(BJ)": 2.032}]}]}